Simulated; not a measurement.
{"formula": "Pd7GaTe2", "space_group": "I4/mmm", "property": "orbital make-up of the electronic states", "method": {"name": "r²SCAN, with Löwdin's projections of the states", "program": "our DFT code", "known_error": "In our tests on 61 crystals, our DFT code and VASP agreed within 0.05 eV on a centre and 1 point on a share nine times in ten, but another choice of orbitals often changes a share by 10 to 60% of itself, and typically moves a centre by 0.1 eV, or by 0.3 for an early metal's d and 0.7 for a metal's p."}, "notes": ["Our DFT code projects the states on free atoms' orbitals, made orthogonal by Löwdin's method, and our own script averages over energy, so counts and shares are approximate.", "A shell's centre is the mean energy of the middle 80% of its filled states, over all its element's atoms, and its marks are the means around their 10% and 90% points. Its count includes its share of the bonds, so a formally empty shell has one too.", "Energies are from the Fermi level, and states are counted down to −12 eV, or −17 for Ga 4s, Ga 4p, Te 5s and Te 5p. A shell may have gaps between its marks, so its centre is a mean and needn't be a level. Weight in a distant band can pull a mark far out, and the centre too.", "Densities of states are of both spins, and are converged to about 5%, except beside narrow peaks and in dips. Those at the Fermi level are averaged over about 0.1 eV, so beside a steep edge they take in its tail.", "The rest of the states lies in shells that aren't named, such as most elements' outer s, or in no orbital, as between the atoms. Most metals' empty p shells aren't projected on, so their neighbours' counts and shares take in part of that weight.", "These states are calculated without spin–orbit coupling, which would split Te 5p."], "structure": {"cell": {"a": 4.007, "c": 22.059}, "sites": [["Pd", "2a", 0, 0, 0], ["Pd", "4d", 0, 0.5, 0.25], ["Pd", "8g", 0, 0.5, 0.0837], ["Ga", "2b", 0, 0, 0.5], ["Te", "4e", 0, 0, 0.1652]], "relaxed_in": "r²SCAN", "starting_structure": "a calculated one from the Alexandria database"}, "values": {"filled_shells": {"Pd 4d": {"electrons_per_atom": 9.3, "centre_eV": -3.13, "lower_mark_eV": -5.2, "upper_mark_eV": -1.5}, "Ga 4s": {"electrons_per_atom": 1.2, "centre_eV": -6.93, "lower_mark_eV": -8.6, "upper_mark_eV": -1.3}, "Ga 4p": {"electrons_per_atom": 2.0, "centre_eV": -4.15, "lower_mark_eV": -6.1, "upper_mark_eV": -1.3}, "Te 5s": {"electrons_per_atom": 1.7, "centre_eV": -12.81, "lower_mark_eV": -13.3, "upper_mark_eV": -6.7}, "Te 5p": {"electrons_per_atom": 4.1, "centre_eV": -4.77, "lower_mark_eV": -6.5, "upper_mark_eV": -0.9}}, "states_at_the_fermi_level_per_eV_per_atom": 0.46, "mean_states_per_eV_per_atom_in_ranges_from_the_fermi_level": {"−1.5 to 0 eV": 0.58, "−0.3 to 0 eV": 0.35, "0 to 0.3 eV": 0.51, "0 to 1.5 eV": 0.44}, "shares_at_the_fermi_level_percent": {"Pd 4d": 60, "Te 5p": 29, "Ga 4p": 3, "Te 5s": 1, "the rest": 7}, "states_at_the_fermi_level_per_eV_per_atom_of_its_element": {"Pd 4d": 0.39, "Ga 4s": 0.009, "Ga 4p": 0.13, "Te 5s": 0.034, "Te 5p": 0.67}}, "ground_state": {"method": "r²SCAN", "program": "our DFT code", "energy_above_hull_meV_per_atom": 47, "magnetic_order": "none"}, "notes_on_the_results": {"notes": ["Within 1.5 eV of the Fermi level the density of states, per eV and atom and averaged over about 0.1 eV, is highest (1.02) at −1.10 eV. Within 1.5 eV of the Fermi level it is lowest (0.27) at −0.35 eV."]}, "run_times": {"this_property": ["Our DFT code, r²SCAN single point with density of states (10 atoms, 9×9×9 k-mesh, 17×17×17 k-mesh for the density of states): 72 s on 16 vCPUs (Intel Xeon)."]}}